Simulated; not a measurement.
{"material": "amorphous Sb₃₁Te₆₂Se₇", "family": "infrared chalcogenide glasses", "design": {"base": "Te", "second": "Se", "second_percent": 7, "third": "Sb", "third_percent": 31, "fourth": null, "fourth_percent": 0}, "nominal_atomic_percent": {"Sb": 31.0, "Se": 7.0, "Te": 62.0}, "method": "One cell of this glass, which learned potentials quenched from the melt and DFT then relaxed. One cell's values scatter about the glass's. The melts were cooled under a load, which was chosen to bring six trial glasses near their measured densities. So fast a quench leaves more disorder than a real glass has, and the composition may really crystallise or unmix. VASP then calculated the cells in r²SCAN+rVV10 at one k-point, without spin. A cell counts as relaxed if no force is over 0.15 eV/Å. A learned potential proposes how the ions follow a strain or a field, and directions in which it slides are pinned. That can leave one cell's modulus a fifth too high. The moduli are Voigt's averages, an upper bound. Neighbours are counted within 0.4 Å of the sum of their covalent radii but not across four-membered rings, and their means are over the atoms. The mean bond length averages each kind of bond's median. The formation energy is from the elements' crystals and molecules, whose runs had their own cutoff and k-meshes, with no correction. The electrons' responses are plain r²SCAN's. The spectrum is of independent electrons on a finer mesh, with the empty bands raised by HSE06's shift. Tauc's line is fitted where α is 100,000 to 400,000 per cm. The index is at 1550 nm, from that spectrum alone. The index leaves out the defects' absorption, below the Tauc gap or under 0.25 eV in r²SCAN. A nearly gapless cell's index can be a fifth from the others'.", "check_against_measurements": {"summary": "Against measurements on chalcogenide films and glasses, this method's mean error, and its root-mean-square error in a change, were: density 3% low and 4% (32 cases, and 1 with no value); Young's modulus 14% low and 20% (32 cases); index 7% high and 11% (18 cases); dielectric constant κ 4% high and 24% (8 cases, and 2 with no value); Tauc gap 22% low and 29% (27 cases). Over amorphous materials of all sorts, they were 1% high and 2% for 50 bond lengths, and 1% high and 13% for 53 coordination numbers. Between like materials the Tauc gap did no better than predicting no change. There were too few cases to judge dielectric constant κ. No formation energy or thermal conductivity was compared.", "properties": {"density": {"bar": "met", "least_change_taken_as_resolved": "10%"}, "Young's modulus": {"bar": "missed, with an error in a change of 20%, against a bar of 13% and 44% for predicting no change", "least_change_taken_as_resolved": "22%"}, "refractive index": {"bar": "missed, with an error in a change of 11%, against a bar of 3.5% and 22% for predicting no change", "least_change_taken_as_resolved": "13%"}, "mean bond length": {"bar": "missed, with an error in a change of 2.7% among films, against a bar of 2% and 22% for predicting no change", "least_change_taken_as_resolved": "4%"}, "mean coordination number": {"bar": "missed, with an error in a change of 13% (15% among films), against a bar of 10% and 69% for predicting no change", "least_change_taken_as_resolved": "17%"}}, "failed": {"Tauc gap, between like materials": "an error in a change of 29%, against a bar of 9% and 24% for predicting no change"}}, "atoms_in_the_cell": {"Sb": 32, "Se": 7, "Te": 64}, "density_g_per_cm3": 5.799, "youngs_modulus_gpa": 18.069, "mean_coordination": 2.563, "mean_bond_length_angstrom": 2.862, "formation_energy_ev_per_atom": 0.013, "refractive_index": 4.816, "tauc_gap_ev": 0.442, "bulk_modulus_gpa": 17.675, "shear_modulus_gpa": 6.795, "hse06_gap_between_levels_at_gamma_ev": 0.295, "failures": ["It gave no response to a field. Its gap in r²SCAN is under 0.25 eV, which is too narrow for a finite field."], "structure_from_the_learned_potential": {"cubic_cell_side_angstrom": 15.166, "positions_angstrom": {"Sb": [[9.791, 13.464, 1.761], [13.783, 4.766, 9.109], [0.513, 11.472, 3.288], [13.952, 2.117, 0.89], [4.483, 2.763, 10.904], [5.476, 7.053, 9.266], [12.747, 13.647, 6.797], [6.416, 11.699, 6.791], [7.491, 7.642, 6.162], [13.293, 6.259, 1.625], [5.917, 6.961, 2.272], [3.418, 11.933, 14.413], [4.644, 10.588, 2.459], [10.15, 4.236, 4.622], [11.429, 8.231, 9.766], [2.208, 7.025, 0.663], [7.796, 0.821, 12.45], [3.508, 8.154, 12.363], [11.259, 12.322, 12.864], [5.403, 2.289, 0.308], [12.845, 6.946, 5.731], [1.848, 13.501, 7.029], [11.438, 8.951, 13.868], [1.898, 2.989, 8.15], [5.572, 0.65, 7.755], [1.317, 9.852, 9.166], [11.611, 9.724, 2.462], [2.566, 11.26, 5.32], [9.351, 2.141, 1.006], [4.817, 1.703, 4.092], [7.288, 11.991, 14.357], [10.548, 10.646, 6.113]], "Se": [[12.606, 12.112, 4.741], [10.708, 12.479, 7.966], [9.571, 11.078, 0.916], [9.162, 14.298, 14.526], [2.063, 10.567, 1.381], [1.724, 6.413, 13.319], [10.688, 7.761, 1.04]], "Te": [[4.731, 8.201, 6.702], [1.166, 14.151, 2.711], [0.449, 5.317, 7.041], [4.565, 14.312, 5.356], [12.001, 3.918, 15.066], [14.77, 12.448, 8.513], [7.988, 5.852, 8.393], [12.687, 13.712, 1.918], [2.3, 2.771, 5.138], [12.816, 9.357, 7.442], [1.21, 10.643, 12.54], [4.551, 5.476, 0.318], [5.228, 13.211, 1.229], [10.526, 1.752, 8.322], [7.648, 8.341, 12.32], [6.097, 4.825, 4.216], [0.275, 15.068, 5.186], [10.969, 3.413, 10.504], [8.135, 3.291, 13.766], [10.89, 1.426, 3.898], [10.599, 6.557, 12.496], [9.26, 0.046, 5.728], [14.138, 8.371, 3.488], [0.966, 13.34, 11.868], [10.986, 1.296, 12.396], [5.713, 6.194, 12.198], [0.736, 4.965, 1.94], [12.801, 10.505, 11.319], [7.439, 9.707, 3.651], [7.308, 13.733, 8.541], [0.758, 3.041, 14.31], [5.654, 9.909, 10.672], [12.894, 2.409, 7.037], [13.149, 14.966, 14.652], [7.062, 0.782, 2.04], [4.984, 0.42, 13.299], [1.382, 3.966, 10.939], [3.106, 1.669, 1.792], [5.352, 12.767, 12.246], [3.266, 0.484, 9.714], [13.507, 10.792, 0.499], [14.794, 0.99, 8.427], [11.235, 5.678, 8.114], [2.506, 7.244, 9.873], [8.859, 11.241, 11.863], [3.588, 7.915, 3.481], [11.636, 14.275, 10.822], [5.54, 9.458, 15.145], [1.236, 9.05, 6.397], [7.537, 2.182, 5.963], [8.827, 4.694, 2.151], [8.097, 12.241, 4.531], [12.882, 4.311, 3.882], [3.655, 11.409, 9.033], [14.026, 7.305, 10.511], [8.294, 9.762, 7.937], [10.301, 7.47, 4.642], [1.822, 14.302, 14.327], [13.179, 5.356, 12.791], [14.102, 8.245, 14.471], [0.015, 1.748, 11.881], [7.215, 2.216, 10.011], [4.623, 4.205, 8.37], [3.584, 5.354, 5.452]]}}, "structure_relaxed_by_dft": {"cubic_cell_side_angstrom": 15.344, "positions_angstrom": {"Sb": [[9.918, 13.743, 1.693], [13.7, 4.737, 9.133], [0.499, 11.485, 3.189], [13.965, 2.027, 0.78], [4.497, 2.722, 11.01], [5.406, 7.141, 9.559], [12.985, 13.801, 6.84], [6.584, 11.996, 6.684], [7.668, 7.79, 6.539], [13.437, 6.299, 1.576], [6.085, 7.126, 2.331], [3.613, 12.063, 14.607], [4.683, 10.697, 2.518], [10.337, 4.125, 4.651], [11.612, 8.417, 9.889], [2.258, 6.907, 0.751], [8.089, 0.908, 12.488], [3.321, 8.291, 12.699], [11.422, 12.512, 12.839], [5.343, 2.219, 0.171], [12.967, 7.06, 5.806], [1.919, 13.56, 7.048], [11.613, 9.093, 14.102], [1.783, 3.061, 8.224], [5.62, 0.688, 7.73], [1.316, 9.937, 9.299], [11.941, 9.796, 2.571], [2.526, 11.281, 5.321], [9.399, 2.33, 0.92], [4.806, 1.76, 4.066], [7.642, 12.053, 14.632], [10.721, 10.84, 6.183]], "Se": [[12.773, 12.242, 4.812], [10.858, 12.75, 7.996], [9.588, 11.257, 1.205], [9.263, 14.353, 14.561], [2.087, 10.61, 1.293], [1.729, 6.368, 13.601], [10.885, 7.954, 1.1]], "Te": [[4.859, 8.243, 6.961], [1.28, 14.181, 2.768], [0.323, 5.358, 7.169], [4.6, 14.551, 5.411], [12.058, 3.87, 15.118], [15.001, 12.604, 8.572], [8.111, 6.376, 9.002], [12.825, 13.841, 1.796], [2.398, 3.019, 5.142], [12.959, 9.536, 7.556], [1.259, 11.0, 12.717], [4.687, 5.418, 0.506], [5.351, 13.298, 1.345], [10.641, 1.829, 8.395], [7.577, 8.179, 12.663], [6.337, 4.962, 4.271], [0.388, 15.144, 5.208], [10.848, 3.438, 10.618], [8.085, 3.378, 13.914], [10.827, 1.33, 3.906], [10.74, 6.618, 12.733], [9.261, 0.021, 5.919], [14.397, 8.346, 3.391], [1.23, 13.67, 11.985], [11.338, 1.37, 12.532], [5.5, 6.296, 12.514], [0.663, 4.881, 1.893], [13.017, 10.627, 11.401], [7.27, 9.951, 3.958], [7.485, 14.045, 8.503], [0.602, 2.99, 14.383], [5.578, 9.946, 10.976], [13.067, 2.394, 7.082], [13.307, 15.019, 14.667], [7.077, 1.022, 2.012], [5.3, 0.26, 13.271], [1.31, 3.911, 11.015], [3.118, 1.5, 1.748], [5.592, 12.862, 12.419], [3.213, 0.538, 9.666], [13.658, 10.917, 0.409], [15.014, 0.972, 8.45], [11.329, 5.817, 7.988], [2.422, 7.331, 10.179], [9.076, 11.084, 12.179], [3.742, 8.02, 3.666], [11.402, 14.503, 10.784], [5.655, 9.537, 0.049], [1.256, 9.091, 6.539], [7.516, 2.192, 5.919], [8.973, 4.824, 2.224], [8.317, 12.558, 4.516], [13.046, 4.416, 3.97], [3.79, 11.319, 9.158], [14.131, 7.28, 10.579], [8.333, 10.125, 8.072], [10.475, 7.699, 4.654], [2.2, 14.575, 14.416], [13.301, 5.466, 12.879], [14.308, 8.339, 14.607], [15.3, 1.624, 11.952], [7.223, 2.327, 10.125], [4.576, 4.357, 8.567], [3.78, 5.514, 5.584]]}}, "run_times": ["melt and quench on a learned NEP in LAMMPS, and an anneal on PET-MAD-S 1.6, 6 runs (97 to 103 atoms): 1,046 to 1,377 s each on 4 vCPUs (AMD EPYC).", "r²SCAN+rVV10 relaxation in VASP, 6 runs (97 to 103 atoms): 1,123 to 2,429 s each on 16 vCPUs (AMD EPYC, Intel Xeon).", "r²SCAN response to a field in VASP, with no result, 3 runs: 156 to 243 s each on 16 vCPUs (AMD EPYC, Intel Xeon).", "r²SCAN+rVV10 elastic constants in VASP, 6 runs (97 to 103 atoms): 814 to 1,641 s each on 16 vCPUs (AMD EPYC, Intel Xeon).", "HSE06 levels in VASP, 4 runs (97 to 103 atoms): 242 to 319 s each on 16 vCPUs (AMD EPYC).", "r²SCAN optical spectrum in VASP, 4 runs (97 to 103 atoms): 439 to 932 s each on 16 vCPUs (AMD EPYC, Intel Xeon).", "r²SCAN response to a field in VASP (103 atoms): 10,615 s on 16 vCPUs (AMD EPYC)."]}